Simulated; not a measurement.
{"formula": "ZnInAlTe3Se", "space_group": "P1", "property": "piezoelectric response", "method": {"name": "r²SCAN+rVV10, from the Berry phases and stresses of strained cells, the Born charges and the vibrations at Γ, at 0 K, with the response to a field in r²SCAN", "program": "dft", "known_error": "In our tests of r²SCAN on three crystals like wurtzite, d₃₃ was 2 to 20% from the measured one, and a soft crystal's coefficients, or those whose electrons' and atoms' parts largely cancel, can be much further off."}, "notes": ["The coefficients are the independent ones of one domain, in Voigt's notation, with x along a and y in the plane of a and b. e is for a held strain, and d for a free crystal. Both change sign in the inverted crystal.", "The values leave out spin–orbit coupling.", "The remaining notes are on the crystal's structure and ground state.", "The gap in r²SCAN+rVV10 is typically 20 to 30% too narrow, by our tests.", "With spin–orbit coupling a gap in r²SCAN+rVV10 is usually too narrow, so it needn't be nearer the real one than the gap without."], "caution": "Some of these results are doubtful; see the notes after them.", "structure": {"cell": {"a": 5.923, "b": 5.919, "c": 7.312, "alpha": 66.11, "beta": 66.42, "gamma": 89.5}, "sites": [["Zn", "1a", 0, 0, 0], ["In", "1a", 0.7546, 0.2362, 0.4863], ["Al", "1a", 0.5191, 0.4771, 0.0029], ["Te", "1a", 0.1608, 0.6351, 0.2533], ["Te", "1a", 0.3626, 0.401, 0.7401], ["Te", "1a", 0.9152, 0.8378, 0.7411], ["Se", "1a", 0.6182, 0.1055, 0.2369]], "relaxed_in": "r²SCAN+rVV10", "starting_structure": "a calculated one from the Open Quantum Materials Database"}, "values": {"largest_longitudinal_e_C_per_m2": 0.16, "largest_longitudinal_d_pC_per_N": 3.0, "largest_shear_d_pC_per_N": 6.0, "size_of_hydrostatic_d_pC_per_N": 0.3, "largest_longitudinal_g_mV_m_per_N": 31.1, "largest_thickness_coupling_k2_percent": 0.4, "largest_shear_thickness_coupling_k2_percent": 0.7, "largest_clamped_film_e31f_C_per_m2": 0.13, "largest_harvesting_figure_GPa": 0.17, "e_C_per_m2": {"e11": -0.01, "e12": 0.0, "e13": 0.01, "e14": -0.11, "e15": 0.04, "e16": -0.01, "e21": 0.0, "e22": -0.03, "e23": -0.01, "e24": 0.01, "e25": -0.11, "e26": -0.01, "e31": 0.0, "e32": 0.0, "e33": 0.01, "e34": -0.01, "e35": 0.01, "e36": -0.11}, "d_pC_per_N": {"d11": -0.9, "d12": 0.6, "d13": 0.6, "d14": -4.4, "d15": 1.7, "d16": -0.2, "d21": 0.8, "d22": -1.4, "d23": 0.4, "d24": 0.6, "d25": -4.2, "d26": -0.3, "d31": -0.3, "d32": -0.3, "d33": 0.5, "d34": -0.4, "d35": 0.2, "d36": -3.5}}, "ground_state": {"method": "r²SCAN+rVV10", "program": "dft", "energy_above_hull_meV_per_atom": 32, "magnetic_order": "none"}, "notes_on_the_results": {"notes": ["Elastic constants, with the atoms free and no field: C₁₁ = 54.8, C₁₂ = 32.0, C₁₃ = 26.4, C₂₂ = 52.8, C₂₃ = 26.1, C₃₃ = 52.0, C₄₄ = 26.0, C₅₅ = 26.1 and C₆₆ = 32.3 GPa, among others.", "The longitudinal e is largest in size along (x, y, z) = (0.57, −0.56, 0.60), at +0.16 C/m². Of that, −0.55 comes from the electrons with the atoms held, and +0.71 from the atoms' shifts.", "A plate's most nearly longitudinal thickness vibration has a coupling k² of up to 0.4%, with the plate's normal along (x, y, z) = (0.51, −0.57, 0.65). Along it, the static permittivity with the cell held is 10.8, and the stiffness against stretching is 75 GPa. A shear thickness vibration's k² is up to 0.7%, with the normal along (x, y, z) = (−0.75, 0.66, −0.02). Its motion is along (x, y, z) = (0.09, 0.13, 0.99), with an e of 0.13 C/m² in size and a stiffness at zero field of 26.5 GPa. The static permittivity along that normal is 10.7.", "In a film that its substrate holds in the plane, the transverse coefficient e₃₁,f, which is the charge on its faces for a stretch in the plane, is up to 0.13 C/m² in size, with the film's normal along (x, y, z) = (−1.00, 0.00, 0.07). With that normal, e₃₁,f is −0.13 C/m² for a stretch along (x, y, z) = (0.05, −0.70, 0.71), against +0.09 for one across that. Of the −0.13, +0.46 comes from the electrons with the atoms held, and −0.59 from the atoms' shifts. The harvesting figure e₃₁,f²/ε is up to 0.17 GPa, with the normal along (x, y, z) = (−1.00, 0.00, 0.07), where the film's relative permittivity is 10.4.", "In size, the largest longitudinal d is 3.0 pC/N, along (x, y, z) = (0.51, −0.62, 0.60). The largest voltage coefficient g of a plate with electrodes on its faces, which is d over the free crystal's permittivity, both along its normal, is 31.1 mV m/N, along (x, y, z) = (0.51, −0.62, 0.60). The largest shear coefficient of any cut is 6.0 pC/N in size, with the field along (x, y, z) = (−0.75, 0.66, −0.04), and the shear in a plane that contains the field. The hydrostatic coefficient, which is the polarisation that an equal pressure on all sides gives, is 0.3 pC/N in size.", "The electrons' and the atoms' parts largely cancel, so e and the figures that follow from it are rough."]}, "run_times": {"this_property": ["r²SCAN+rVV10 finite-difference Γ-point phonons with their ground state (7 atoms, 96 k-points): 3.6 min on 16 vCPUs (Intel Xeon).", "r²SCAN DFPT permittivity and Born charges with their ground state (7 atoms, 96 k-points, 245-point k-mesh for the density and further k-points of its own for the field's response): 3.6 min on 16 vCPUs (Intel Xeon).", "r²SCAN+rVV10 single point with Berry-phase polarisation, 13 runs (7 atoms, 180 k-points): 9 to 32 s each on 16 vCPUs, summing to 4.5 min.", "Together these used 3.1 vCPU-hours."]}}